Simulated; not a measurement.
{"formula": "Li3Al2", "space_group": "R-3m", "property": "relaxed structure and ground state", "method": {"name": "optB88-vdW", "program": "VASP 6.6.1", "in_general": "The crystal is relaxed with density functional theory in VASP, a plane-wave PAW code, using optB88-vdW, a nonlocal van der Waals functional, with spin. DFT starts from a learned potential's guess (PET-MAD or PET-OMat) where that lies near the starting structure, and from the starting structure too where the guess goes far. A few collinear magnetic orders are tried wherever a moment survives, and the relaxation keeps the starting symmetry unless such an order lowers it. All this is at 0 K, for perfectly ordered crystals, without zero-point energy, spin–orbit coupling or a Hubbard U. VASP gives the energies, forces and stresses, and our own optimiser moves the atoms and the cell, with the stress corrected for the finite cutoff."}, "structure": {"cell": {"a": 4.459, "c": 14.043}, "sites": [["Li", "3a", 0, 0, 0], ["Li", "6c", 0, 0, 0.4024], ["Al", "6c", 0, 0, 0.1979]], "relaxed_in": "optB88-vdW", "starting_structure": "a calculated one from the Materials Project", "before_relaxation": {"space_group": "R-3m", "cell": {"a": 4.434, "c": 14.119}, "sites": [["Li", "3a", 0, 0, 0], ["Li", "6c", 0, 0, 0.4022], ["Al", "6c", 0, 0, 0.1964]]}}, "values": {"volume_Å3_per_atom": 16.12, "density_g_per_cm3": 1.54, "formation_energy_eV_per_atom": -0.244, "band_gap_eV": 0.0, "magnetic_order": "none"}, "notes_on_the_results": {"notes": ["Relaxed Li₃Al₂: space group R-3m, 5 atoms in the primitive cell, 16.12 Å³ per atom, 1.54 g/cm³", "Neighbours: Li1 has 6 Li at 2.75 Å and 8 Al (2 at 2.78 and 6 at 3.20 Å). Li2 has 7 Al (3 at 2.74, 1 at 2.87 and 3 at 3.15 Å) and 7 Li (1 at 2.74, 3 at 2.75 and 3 at 3.22 Å). Al has 3 Al at 2.72 Å and 11 Li at 2.74 to 3.20 Å.", "Formation energy: −0.244 eV per atom, from bcc Li (space group Im-3m) and fcc Al (space group Fm-3m).", "Magnetism: no moments survive from a start with parallel spins.", "Band gap (optB88-vdW): none, so it is a metal. The density of states at the Fermi level, averaged over about 0.1 eV, is 0.20 per eV per atom."]}, "run_times": {"this_calculation": ["VASP, optB88-vdW single point, 2 runs (5 atoms): 18 s (4×4×4 k-mesh, spin-polarised, light settings) and 24 s (675 k-points) on 16 vCPUs (AMD EPYC).", "The learned potential PET-OMat, finite-difference Hessian to precondition DFT's relaxation, 2 runs (5 atoms): 8 to 11 s each on 4 vCPUs (AMD EPYC).", "VASP, optB88-vdW relaxation, 2 runs (5 atoms): 35 s (675 k-points, 3 steps) and 48 s (245 k-points, 4 steps) on 16 vCPUs (AMD EPYC).", "VASP, optB88-vdW single point with band energies (5 atoms, 675 k-points, bands at 165 k-points): 33 s on 16 vCPUs (AMD EPYC).", "Together these used 43 vCPU-minutes."]}}